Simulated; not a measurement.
{"title": "On HfF₄(100) with one added HfF₄ unit, one Hf atom takes 3 C₂H₅ in exchange for the surface's halide", "sort": "ligand exchange", "process": "A model of a step in thermal atomic layer etching. Materials and reagents are varied systematically, so this pair needn't be a known or workable etch.", "surface": "HfF₄(100) with one added HfF₄ unit. The reacting atom is the added Hf. As prepared it has 6 F as neighbours, of which 2 F are terminal. But the starting surface here is a rebuilt form that a search found, 0.09 eV below the prepared one in r²SCAN+rVV10, in which the Hf atom has 6 F as neighbours.", "notation": "Each energy is that of its equation's right side less the left, so it's negative where energy is released. What isn't in square brackets is a gas.", "series": [{"series": "On fluorides and fluorinated surfaces, a metal atom takes 3 C₂H₅ in exchange for the surface's halide", "what_changes": "the surface", "here": "HfF₄(100) with one added HfF₄ unit"}, {"series": "On surfaces of HfF₄, a metal atom takes 3 C₂H₅ in exchange for the surface's halide", "what_changes": "the face or the site", "here": "HfF₄(100) with one added HfF₄ unit"}, {"series": "On HfF₄(100) with one added HfF₄ unit, one Hf atom takes 3 of an anionic ligand in exchange for the surface's halide", "what_changes": "the ligand", "here": "C₂H₅"}, {"series": "On HfF₄(100) with one added HfF₄ unit, one Hf atom takes one C₂H₅ after another", "what_changes": "their number", "here": 3}], "method": {"slab": "The slab was cut from the crystal, at r²SCAN+rVV10's lattice, as a stoichiometric and nonpolar one whose ending the learned potential PET-MAD chose. Both its sides were relaxed in r²SCAN+rVV10 before its lowest atoms were held. One formula unit was then put on top, in the lowest place that the potential found, as a model of a rough surface. A search with that potential then led to a lower form of its top, which DFT confirmed and relaxed. For this record DFT relaxed all but the 54 held atoms of the slab's 165 (Hf₃₃F₁₃₂), in a periodic cell of 12.51 by 12.51 Å at 104° (1.52 nm²) that is 35 Å high.", "dft": "Plane-wave PAW DFT in our DFT code, with a cutoff of 570 eV (around which the plane waves fade out), the Γ point alone, Gaussian smearing of 0.02 eV and a dipole correction. Each gas is one molecule in a box, at the same cutoff. Structures were converged on r²SCAN+rVV10's own forces, to 0.03 eV/Å unless a doubt says otherwise, by our optimiser, in which a learned potential only chooses the next point. Each energy is then a single point with a search for lower electronic states, magnetic ones included. The values in HSE06-D3(BJ), rev-vdW-DF2, RPBE and ωB97M-V are such single points on r²SCAN+rVV10's structures, and not those methods' own minima or saddles. RPBE has no dispersion term, so can put a state that dispersion binds, as it does a large adsorbed molecule, far too high. The values on a finer k-mesh are single points on the same structures.", "search": "Each changed surface was searched with the potential PET-MAD-S 1.6, learned from r²SCAN without spin, with D3(BJ) added, in 432 to 528 relaxations from random starts, short hot dynamics, ligands placed anew and hops of anions. Only forms in which every ligand is whole and bonded to the reacting atom, and no other metal atom has moved by over 1.6 Å, were counted. Those counts include a deeper search, from new starts and with more moves of anions, for the surface with 2 C₂H₅ on its Hf atom and 2 F fewer, the surface with 3 C₂H₅ on its Hf atom and 3 F fewer and the surface without its Hf atom and 4 F. For the surface with 2 C₂H₅ on its Hf atom and 2 F fewer, DFT also relaxed a form that was found from another start, or on the matching slab of Zr. The vacancy was also searched without the limit on moves, which gained 0.1 eV at most. More starts were then made from these states' forms and their relatives' (with other ligands, or more or fewer, on this slab or a like one), and most were first relaxed and ranked with a second learned potential. Such a start led DFT to the given form of [the starting surface] and [the surface with 3 C₂H₅ on its Hf atom and 3 F fewer]. This record's counts and times leave out that ranking, and the starts that weren't kept. Molecules' shapes and spins were searched with the learned potential OrbMol-v2. DFT relaxed the lowest one or few of each, and its own lowest is given. A lower form may exist.", "crystal": "The bulk crystal is HfF₄ in the space group C2/c, relaxed in r²SCAN+rVV10, with a 3×3×4 mesh of k-points."}, "known_errors": ["This sort missed our check against the temperatures at which chlorosilanes and TiCl₄ begin to etch fluoride powders, which tests only an order. Over 17 cases, the energy of an atom's whole removal from one flat face in r²SCAN+rVV10 put 28 of 38 like pairs (74%) in the measured order, where the mark was 75% and chance gives 50%. Those cases rest on seven slabs, and no other ligand or sort of surface was tested.", "A search with twice the effort and another seed led DFT to a form of one of the changed surfaces over 0.1 eV lower in 11 of 46 repeated cases (by up to 1.33 eV). Those repeats were made without any deeper search. On halides, slabs with 1.5 to 2.1 times the atoms changed 12 cases' energies by 0.076 eV on average (2.1% of their mean size), and by at most 0.22. VASP, on the same structures and where it found the same total moments, changed 26 cases' energies by 0.035 eV on average (1.3% of their mean size), and by at most 0.18. A finer k-mesh changed 24 cases' energies by 0.007 eV on average (0.2% of their mean size), and by at most 0.08.", "With two or more ligands on the atom, one search alone can miss a far lower form. ", "Molecules and crystals passed our check of the changes between like cases, against measured or tabulated enthalpies, which include the vibrations that these energies lack. r²SCAN+rVV10's mean errors, with their shares of the enthalpies' mean size, were 0.17 eV (5%) for 19 sublimations of halides, 0.10 eV (9%) for 13 gaseous dimers and adducts, 0.31 eV (33%) for 9 gas reactions that each exchange two to four F for Cl (half of it from InF₃ alone) and 0.33 eV (35%) for 4 reactions that form gaseous acetylacetonates. In the first two groups its values mostly lie above the enthalpies. On r²SCAN+rVV10's structures the four shares were 4, 8, 50 and 52% in HSE06-D3(BJ); 11, 10, 39 and 46% in rev-vdW-DF2; 43, 42, 41 and 53% in RPBE; 4, 5, 35 and 24% in ωB97M-V.", "Energies are electronic ones, extrapolated to no smearing, with no zero-point, thermal or entropy terms and no spin–orbit coupling. They hold for this slab and coverage, and the slab's size wasn't varied for this case.", "These are differences between minima. No barrier was calculated, nor any decomposition of the ligands, and each gas is the one written molecule, though some would condense or form larger ones."], "values": [{"quantity": "energy to take up the last ligand from its acid", "definition": "[the surface with 2 C₂H₅ on its Hf atom and 2 F fewer] + C₂H₆ → [the surface with 3 C₂H₅ on its Hf atom and 3 F fewer] + HF", "eV": {"r²SCAN+rVV10": 2.69, "HSE06-D3(BJ)": 2.49, "rev-vdW-DF2": 2.58, "RPBE": 2.93, "ωB97M-V": 2.66, "r²SCAN+rVV10 on a finer k-mesh": 2.69}, "agreement": "The 4 methods with dispersion agree on the sign, and span 0.20 eV, or 7% of r²SCAN+rVV10's value. RPBE, without dispersion, has the same sign as r²SCAN+rVV10."}, {"quantity": "energy for the atom to leave with its ligands", "definition": "[the surface with 3 C₂H₅ on its Hf atom and 3 F fewer] → [the surface without its Hf atom and 4 F] + HfF(C₂H₅)₃", "eV": {"r²SCAN+rVV10": 2.35, "HSE06-D3(BJ)": 2.02, "rev-vdW-DF2": 1.59, "RPBE": -0.68, "ωB97M-V": 2.37, "r²SCAN+rVV10 on a finer k-mesh": 2.35}, "agreement": "The 4 methods with dispersion agree on the sign, and span 0.78 eV, or 33% of r²SCAN+rVV10's value. RPBE, without dispersion, has the opposite sign to r²SCAN+rVV10."}, {"quantity": "energy for the atom to leave as its plain halide", "definition": "[the starting surface] → [the surface without its Hf atom and 4 F] + HfF₄", "eV": {"r²SCAN+rVV10": 2.21, "HSE06-D3(BJ)": 1.61, "rev-vdW-DF2": 1.27, "RPBE": -0.78, "ωB97M-V": 2.27, "r²SCAN+rVV10 on a finer k-mesh": 2.21}, "agreement": "The 4 methods with dispersion agree on the sign, and span 1.00 eV, or 45% of r²SCAN+rVV10's value. RPBE, without dispersion, has the opposite sign to r²SCAN+rVV10."}, {"quantity": "energy of the whole removal from this site", "definition": "[the starting surface] + 3 C₂H₆ → [the surface without its Hf atom and 4 F] + HfF(C₂H₅)₃ + 3 HF", "eV": {"r²SCAN+rVV10": 9.68, "HSE06-D3(BJ)": 8.74, "rev-vdW-DF2": 8.55, "RPBE": 6.69, "ωB97M-V": 9.58, "r²SCAN+rVV10 on a finer k-mesh": 9.68}, "agreement": "The 4 methods with dispersion agree on the sign, and span 1.13 eV, or 12% of r²SCAN+rVV10's value. RPBE, without dispersion, has the same sign as r²SCAN+rVV10."}, {"quantity": "energy of the whole removal from the bulk crystal", "definition": "[one Hf atom's share of the bulk crystal] + 3 C₂H₆ → HfF(C₂H₅)₃ + 3 HF", "eV": {"r²SCAN+rVV10": 10.2, "HSE06-D3(BJ)": 9.52, "rev-vdW-DF2": 9.26, "RPBE": 7.96, "ωB97M-V": 10.09}, "agreement": "The 4 methods with dispersion agree on the sign, and span 0.94 eV, or 9% of r²SCAN+rVV10's value. RPBE, without dispersion, has the same sign as r²SCAN+rVV10."}, {"quantity": "energy to take up the last ligand from another reagent", "definition": "[the surface with 2 C₂H₅ on its Hf atom and 2 F fewer] + Zn(C₂H₅)₂ → [the surface with 3 C₂H₅ on its Hf atom and 3 F fewer] + ZnF(C₂H₅)", "eV": {"r²SCAN+rVV10": 1.38, "HSE06-D3(BJ)": 1.27, "rev-vdW-DF2": 1.32, "RPBE": 1.65, "ωB97M-V": 1.39, "r²SCAN+rVV10 on a finer k-mesh": 1.38}, "agreement": "The 4 methods with dispersion agree on the sign, and span 0.12 eV, or 9% of r²SCAN+rVV10's value. RPBE, without dispersion, has the same sign as r²SCAN+rVV10."}, {"quantity": "energy of the whole removal from this site by that reagent", "definition": "[the starting surface] + 3 Zn(C₂H₅)₂ → [the surface without its Hf atom and 4 F] + HfF(C₂H₅)₃ + 3 ZnF(C₂H₅)", "eV": {"r²SCAN+rVV10": 5.72, "HSE06-D3(BJ)": 5.09, "rev-vdW-DF2": 4.75, "RPBE": 2.84, "ωB97M-V": 5.8, "r²SCAN+rVV10 on a finer k-mesh": 5.72}, "agreement": "The 4 methods with dispersion agree on the sign, and span 1.05 eV, or 18% of r²SCAN+rVV10's value. RPBE, without dispersion, has the same sign as r²SCAN+rVV10."}], "notes": ["HSE06-D3(BJ), rev-vdW-DF2 and above all RPBE put the prepared surface below the rebuilt one, which shifts their values wherever only one side is rebuilt.", "In the search for the surface with 2 C₂H₅ on its Hf atom and 2 F fewer, the learned potential met a form 2.07 eV below the given one, in which a ligand broke up or bonded to another atom than a metal's, and which DFT didn't calculate. That potential is unreliable where electrons pass to such a metal: it put a hydride on ZrF₄ 2.2 eV lower with its H moved to an F, which in r²SCAN+rVV10 is 2.7 eV higher.", "With 2 C₂H₅, a form with a ligand on a neighbouring atom may lie lower.", "In the search for the surface with 3 C₂H₅ on its Hf atom and 3 F fewer, the learned potential met a form 2.05 eV below the given one, in which a ligand broke up or bonded to another atom than a metal's, and which DFT didn't calculate. That potential is unreliable where electrons pass to such a metal: it put a hydride on ZrF₄ 2.2 eV lower with its H moved to an F, which in r²SCAN+rVV10 is 2.7 eV higher.", "With 3 C₂H₅, a form with a ligand on a neighbouring atom may lie lower.", "With 3 C₂H₅, a ligand is mainly bonded to a neighbouring Hf atom."], "states": {"about": "All of these are r²SCAN+rVV10's, unless a key names another method. An atom's number is its place in the cell, and a bonded neighbour is any atom within about 1.3 times the sum of the covalent radii. A slab's gap and edges are those of the whole thin slab at its k-points, surface states and underside included, so they aren't the material's own. Where a molecule has no bound empty level, its LUMO is a state of its box. The dipole is the whole cell's, and is positive where its positive end is on top. Numbers differ from state to state. Positions are those of the reacting atom, its ligands and their bonded neighbours, or of the atoms around a vacancy, with the vacuum along +z.", "each": [{"state": "the starting surface", "formula": "Hf₃₃F₁₃₂", "other_starts_relaxed_by_dft_lie_higher_by_eV": [0.09], "bonded_neighbours_Å": {"Hf161": "F165 1.88, F150 1.98, F163 2.03, F162 2.05, F144 2.06, F164 2.07"}, "bonds_that_tie_it_to_the_surface_Å": {"Hf161": [1.98, 2.03, 2.05, 2.06, 2.07]}, "bader_charges_e": {"Hf161": 2.91}, "gap_eV": {"r²SCAN+rVV10": 5.83, "HSE06-D3(BJ)": 7.43}, "band_edges_from_the_vacuum_eV": {"r²SCAN+rVV10": {"highest_filled": -10.15, "lowest_empty": -4.32}, "HSE06-D3(BJ)": {"highest_filled": -11.32, "lowest_empty": -3.89}}, "dipole_e_Å": 0.37, "positions_Å": "F144 2.66 -0.51 17.29; F150 2.11 -2.61 18.68; Hf161 2.89 -0.89 19.29; F162 3.44 1.08 19.09; F163 0.98 -0.21 19.30; F164 4.79 -1.47 18.71; F165 3.14 -1.11 21.14"}, {"state": "the surface with 2 C₂H₅ on its Hf atom and 2 F fewer", "formula": "Hf₃₃C₄H₁₀F₁₃₀", "other_starts_relaxed_by_dft_lie_higher_by_eV": [0.36, 0.4, 0.49, 0.66], "bonded_neighbours_Å": {"Hf161": "F150 2.10, F144 2.15, F162 2.19, F163 2.25, C164 2.17, C171 2.18, C165 2.59, C172 2.60, H168 2.20, H175 2.22"}, "bonds_that_tie_it_to_the_surface_Å": {"Hf161": [2.1, 2.15, 2.19, 2.25]}, "ligands'_bonds_to_metal_atoms_Å": ["C₂H₅: C164–Hf161 2.17, C165–Hf161 2.59", "C₂H₅: C171–Hf161 2.18, C172–Hf161 2.60"], "rise_from_its_starting_place_Å": 0.44, "bader_charges_e": {"Hf161": 2.49, "C164": -0.42, "C171": -0.4, "sum over the ligands": -0.84}, "gap_eV": {"r²SCAN+rVV10": 2.25, "HSE06-D3(BJ)": 3.25}, "dipole_e_Å": 0.65}, {"state": "the surface with 3 C₂H₅ on its Hf atom and 3 F fewer", "formula": "Hf₃₃C₆H₁₅F₁₂₉", "other_starts_relaxed_by_dft_lie_higher_by_eV": [0.41, 0.44, 0.44, 0.44], "bonded_neighbours_Å": {"Hf161": "F150 2.09, F162 2.14, F144 2.17, H174 2.18, H167 2.19, H179 2.28, C170 2.18, C163 2.18, C164 2.58, C171 2.58"}, "bonds_that_tie_it_to_the_surface_Å": {"Hf161": [2.09, 2.14, 2.17]}, "ligands'_bonds_to_metal_atoms_Å": ["C₂H₅: C163–Hf161 2.18, C164–Hf161 2.58, H167–Hf161 2.19", "C₂H₅: C170–Hf161 2.18, C171–Hf161 2.58, H174–Hf161 2.18", "C₂H₅: C177–Hf29 2.24, C177–Hf161 2.87"], "rise_from_its_starting_place_Å": 0.64, "bader_charges_e": {"Hf161": 2.44, "C163": -0.42, "C170": -0.39, "C177": -0.45, "sum over the ligands": -1.3}, "gap_eV": {"r²SCAN+rVV10": 2.64, "HSE06-D3(BJ)": 3.66}, "band_edges_from_the_vacuum_eV": {"r²SCAN+rVV10": {"highest_filled": -6.27, "lowest_empty": -3.62}, "HSE06-D3(BJ)": {"highest_filled": -6.86, "lowest_empty": -3.21}}, "dipole_e_Å": 0.97, "positions_Å": "Hf29 5.79 -1.91 16.92; F144 3.39 0.72 18.71; F150 2.17 -2.28 18.42; Hf161 2.75 -0.96 19.93; F162 0.88 -0.19 19.21; C163 3.04 -2.59 21.35; C164 1.53 -2.77 21.30; H165 3.40 -2.32 22.34; H166 3.56 -3.49 21.01; H167 0.98 -1.98 20.71; H168 1.05 -2.68 22.27; H169 1.22 -3.69 20.81; C170 2.33 0.37 21.61; C171 3.83 0.59 21.69; H172 1.91 -0.05 22.51; H173 1.79 1.28 21.33; H174 4.43 -0.04 20.96; H175 4.27 0.29 22.64; H176 4.14 1.60 21.44; C177 5.37 -1.81 19.11; C178 6.51 -1.70 20.12; H179 4.84 -0.83 19.05; H180 4.69 -2.63 19.36; H181 7.15 -0.84 19.91; H182 7.14 -2.59 20.07; H183 6.15 -1.61 21.15"}, {"state": "C₂H₆", "formula": "C₂H₆", "bonded_neighbours_Å": {"H1": "C2 1.09"}, "bader_charges_e": {"H1": -0.02, "C2": 0.06}}, {"state": "HF", "formula": "HF", "bonded_neighbours_Å": {"H1": "F2 0.92"}, "bader_charges_e": {"H1": 0.72, "F2": -0.72}}, {"state": "the surface without its Hf atom and 4 F", "formula": "Hf₃₂F₁₂₈", "other_starts_relaxed_by_dft_lie_higher_by_eV": [0.29], "bonded_neighbours_Å": {"F144": "Hf24 1.88", "F149": "Hf32 1.87", "F160": "Hf29 1.87", "Hf24": "F144 1.88, F145 1.91, F123 2.11, F118 2.12, F132 2.16, F117 2.19, F133 2.23", "Hf25": "F143 1.87, F133 2.01, F119 2.02, F110 2.02, F124 2.04, F116 2.11", "Hf32": "F149 1.87, F111 2.06, F138 2.06, F135 2.07, F115 2.09, F140 2.13, F137 2.18", "Hf27": "8 F at 2.06 to 2.13"}, "gap_eV": {"r²SCAN+rVV10": 6.04, "HSE06-D3(BJ)": 7.61}, "dipole_e_Å": 0.0, "positions_Å": "Hf24 2.93 2.69 17.87; Hf25 -0.49 0.46 17.83; Hf27 2.47 -0.37 15.09; Hf32 2.19 -4.04 16.97; F144 3.65 1.93 19.43; F149 2.15 -3.84 18.83; F160 5.85 -2.02 18.85"}, {"state": "HfF(C₂H₅)₃", "formula": "HfC₆H₁₅F", "other_starts_relaxed_by_dft_lie_higher_by_eV": [0.0], "bonded_neighbours_Å": {"Hf1": "F2 1.90, C17 2.18, C3 2.20, C10 2.20, C18 2.83"}, "bader_charges_e": {"Hf1": 2.33, "F2": -0.72, "C3": -0.47, "C10": -0.47, "C17": -0.46}, "homo_lumo_gap_eV": {"r²SCAN+rVV10": 4.73, "HSE06-D3(BJ)": 5.68}, "positions_Å": "Hf1 7.96 7.98 8.67; F2 7.01 6.38 8.32; C3 7.67 8.47 10.79; C4 7.82 7.22 11.67; H5 6.69 8.94 10.96; H6 8.41 9.23 11.08; H7 7.06 6.48 11.44; H8 7.75 7.44 12.74; H9 8.79 6.73 11.51; C10 10.11 7.64 8.33; C11 10.65 8.17 6.99; H12 10.66 8.10 9.17; H13 10.30 6.56 8.41; H14 10.53 9.25 6.90; H15 11.71 7.96 6.86; H16 10.13 7.72 6.14; C17 7.36 9.68 7.44; C18 8.15 10.76 8.21; H19 6.30 9.95 7.35; H20 7.76 9.56 6.43; H21 9.10 10.39 8.62; H22 7.58 11.14 9.06; H23 8.42 11.61 7.59"}, {"state": "HfF₄", "formula": "HfF₄", "bonded_neighbours_Å": {"Hf1": "F5 1.89, F2 1.89, F4 1.89, F3 1.89"}, "bader_charges_e": {"Hf1": 2.78, "F5": -0.69}}, {"state": "Zn(C₂H₅)₂", "formula": "ZnC₄H₁₀", "bonded_neighbours_Å": {"Zn1": "C2 1.93, C9 1.93"}, "bader_charges_e": {"Zn1": 0.78, "C9": -0.31}}, {"state": "ZnF(C₂H₅)", "formula": "ZnC₂H₅F", "bonded_neighbours_Å": {"Zn1": "F2 1.74, C3 1.90"}, "bader_charges_e": {"Zn1": 0.99, "F2": -0.72, "C3": -0.27}}]}, "run_times": ["r²SCAN+rVV10 relaxation in our DFT code, with the learned potential PET-MAD choosing the steps, 16 runs (160 to 183 atoms): 95 to 719 s each on 16 vCPUs (AMD EPYC, AMD EPYC 9755, Intel Xeon, Intel Xeon 6975P-C).", "r²SCAN+rVV10 single point in our DFT code, with a search for lower electronic states, 19 runs (160 to 183 atoms): 238 to 2,303 s each on 16 vCPUs (AMD EPYC, AMD EPYC 9755, Intel Xeon, Intel Xeon 6975P-C).", "search for low forms with the learned potential PET-MAD and D3(BJ), 9 runs (160 to 183 atoms): 2,892 to 6,063 s each on 16 vCPUs (AMD EPYC, Intel Xeon).", "search for low forms with the learned potential PET-MAD and D3(BJ) (165 atoms): 3,298 s on 32 vCPUs (AMD EPYC).", "rev-vdW-DF2 single point in our DFT code, with a search for lower electronic states, 5 runs (160 to 183 atoms): 95 to 255 s each on 16 vCPUs (AMD EPYC, AMD EPYC 9755, Intel Xeon).", "RPBE single point in our DFT code, with a search for lower electronic states, 5 runs (160 to 183 atoms): 76 to 244 s each on 16 vCPUs (AMD EPYC, AMD EPYC 9755).", "HSE06-D3(BJ) single point in our DFT code, with a search for lower electronic states, 3 runs (165 to 183 atoms): 26 to 32 s each on one H100.", "ωB97M-V single point in our DFT code, with a search for lower electronic states, 3 runs (165 to 183 atoms): 86 to 116 s each on one H100.", "a run of our DFT code that needed more memory, 2 runs (177 to 183 atoms): 942 to 2,421 s each on 16 vCPUs (AMD EPYC, AMD EPYC 9755).", "r²SCAN+rVV10 single point in our DFT code, with a search for lower electronic states, 2 runs (177 to 183 atoms): 452 to 1,041 s each on 32 vCPUs (AMD EPYC, AMD EPYC 9755).", "search for a molecule's low forms with the learned potential OrbMol-v2, 6 runs (2 to 23 atoms): 11 to 92 s each on 8 vCPUs (AMD EPYC, Intel Xeon).", "r²SCAN+rVV10 relaxation of a molecule in our DFT code, with the learned potential OrbMol-v2 choosing the steps, 7 runs (2 to 23 atoms): 12 to 111 s each on 16 vCPUs (AMD EPYC).", "r²SCAN+rVV10 single point of a molecule in our DFT code, with a search for lower electronic states, 10 runs (2 to 15 atoms): 27 to 157 s each on 8 vCPUs (AMD EPYC, AMD EPYC 9755, Intel Xeon).", "rev-vdW-DF2 single point of a molecule in our DFT code, with a search for lower electronic states, 5 runs (2 to 15 atoms): 18 to 36 s each on 8 vCPUs (AMD EPYC).", "RPBE single point of a molecule in our DFT code, with a search for lower electronic states, 5 runs (2 to 15 atoms): 9 to 18 s each on 8 vCPUs (AMD EPYC).", "HSE06-D3(BJ) single point of a molecule in our DFT code, with a search for lower electronic states, 2 runs (2 to 8 atoms): 19 to 24 s each on 8 vCPUs (AMD EPYC).", "ωB97M-V single point of a molecule in our DFT code, with a search for lower electronic states, 2 runs (2 to 8 atoms): 65 to 66 s each on 8 vCPUs (AMD EPYC).", "HSE06-D3(BJ) single point in our DFT code, with a search for lower electronic states, 2 runs (160 atoms): 26 to 27 s each on one H200.", "ωB97M-V single point in our DFT code, with a search for lower electronic states, 2 runs (160 atoms): 71 to 72 s each on one H200.", "r²SCAN+rVV10 single point of a molecule in our DFT code, with a search for lower electronic states, 3 runs (23 atoms): 56 to 113 s each on 16 vCPUs (AMD EPYC, Intel Xeon).", "rev-vdW-DF2 single point of a molecule in our DFT code, with a search for lower electronic states (23 atoms): 48 s on 16 vCPUs (Intel Xeon).", "RPBE single point of a molecule in our DFT code, with a search for lower electronic states (23 atoms): 20 s on 16 vCPUs (AMD EPYC).", "HSE06-D3(BJ) single point of a molecule in our DFT code, with a search for lower electronic states, 4 runs (5 to 23 atoms): 10 to 14 s each on one H200.", "ωB97M-V single point of a molecule in our DFT code, with a search for lower electronic states, 3 runs (9 to 23 atoms): 15 to 25 s each on one H200.", "ωB97M-V single point of a molecule in our DFT code, with a search for lower electronic states (5 atoms): 17 s on one H100.", "r²SCAN+rVV10 single point of the bulk crystal in our DFT code, with a search for lower electronic states (30 atoms): 32 s on 16 vCPUs (AMD EPYC).", "rev-vdW-DF2 single point of the bulk crystal in our DFT code, with a search for lower electronic states (30 atoms): 13 s on 16 vCPUs (AMD EPYC).", "RPBE single point of the bulk crystal in our DFT code, with a search for lower electronic states (30 atoms): 12 s on 16 vCPUs (AMD EPYC).", "HSE06-D3(BJ) single point of the bulk crystal in our DFT code, with a search for lower electronic states (30 atoms): 26 s on one H200.", "ωB97M-V single point of the bulk crystal in our DFT code, with a search for lower electronic states (30 atoms): 43 s on one H200."]}